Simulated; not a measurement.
{"formula": "Na2YNpSe4", "space_group": "P2/m", "property": "orbital make-up of the electronic states", "method": {"name": "r²SCAN+rVV10, with Löwdin's projections of the states", "program": "our DFT code", "known_error": "In our tests on 61 crystals, our DFT code and VASP agreed within 0.05 eV on a centre and 1 point on a share nine times in ten, but another choice of orbitals often changes a share by 10 to 60% of itself, and typically moves a centre by 0.1 eV, or by 0.3 for an early metal's d and 0.7 for a metal's p."}, "notes": ["Our DFT code projects the states on free atoms' orbitals, made orthogonal by Löwdin's method, and our own script averages over energy, so counts and shares are approximate.", "A shell's centre is the mean energy of the middle 80% of its filled states, over all its element's atoms, and its marks are the means around their 10% and 90% points. Its count includes its share of the bonds, so a formally empty shell has one too.", "In reality the 5f states of Np are much changed by spin–orbit coupling and by correlation, which are left out, so their figures are only a rough guide.", "The shares of the highest filled and the lowest empty state are means over any states that are degenerate with them. Those within 0.3 eV can differ, since a flatter band nearby can outweigh that state.", "The rest of the states lies in shells that aren't named, such as most elements' outer s, or in no orbital, as between the atoms. Most metals' empty p shells aren't projected on, so their neighbours' counts and shares take in part of that weight.", "The d shells of Y and Np are wide enough to take in part of the neighbours' states, so their weight in the filled states can be too high.", "These states are calculated without spin–orbit coupling, which would split Se 4p.", "The remaining notes are on the crystal's structure and ground state.", "A partly filled 5f shell has several states in r²SCAN, and a calculation can end in one that is up to 0.1 eV per atom above the lowest, with another gap and another ranking of the magnetic orders.", "The ground state's moments on neptunium are the spins alone, without the orbital moments that spin–orbit coupling brings. The real moments on neptunium, and their order, may be quite different, or they may vanish.", "r²SCAN puts the filled 5f levels of neptunium too high and the empty ones too low, so the real gap may be much wider than r²SCAN's.", "With spin–orbit coupling a gap in r²SCAN+rVV10 is usually too narrow, so it needn't be nearer the real one than the gap without.", "r²SCAN+rVV10 can choose the wrong magnetic order, or give one to a crystal that really has none."], "structure": {"cell": {"a": 7.244, "b": 4.177, "c": 7.26, "beta": 109.43}, "sites": [["Na", "1a", 0, 0, 0], ["Na", "1e", 0.5, 0.5, 0], ["Y", "1f", 0, 0.5, 0.5], ["Np", "1g", 0.5, 0, 0.5], ["Se", "2m", 0.2391, 0, 0.7345], ["Se", "2n", 0.248, 0.5, 0.2632]], "relaxed_in": "r²SCAN+rVV10", "starting_structure": "a calculated one from the Alexandria database"}, "values": {"filled_shells": {"Y 4d": {"electrons_per_atom": 1.8, "centre_eV": null, "lower_mark_eV": null, "upper_mark_eV": -2.3}, "Np 6d": {"electrons_per_atom": 2.0, "centre_eV": null, "lower_mark_eV": null, "upper_mark_eV": -2.5}, "Np 5f": {"electrons_per_atom": 4.2, "centre_eV": -0.78, "lower_mark_eV": -2.2, "upper_mark_eV": -0.5}, "Se 4p": {"electrons_per_atom": 4.8, "centre_eV": -3.07, "lower_mark_eV": -4.2, "upper_mark_eV": -2.1}}, "shares_within_0.3_eV_of_the_valence_band_top_percent": {"Np 5f": 68, "Se 4p": 24, "Np 6d": 4, "Y 4d": 2, "the rest": 2}, "shares_within_0.3_eV_of_the_conduction_band_bottom_percent": {"Np 6d": 38, "Y 4d": 38, "Se 4p": 9, "Np 5f": 5, "the rest": 10}, "shares_of_the_highest_filled_state_percent": {"Np 5f": 67, "Se 4p": 29, "Y 4d": 3, "the rest": 1}, "shares_of_the_lowest_empty_state_percent": {"Np 6d": 46, "Y 4d": 36, "Se 4p": 8, "the rest": 10}}, "ground_state": {"method": "r²SCAN+rVV10", "program": "our DFT code", "energy_above_hull_meV_per_atom": 3, "magnetic_order": "antiferromagnetic", "kind_of_order_is_decided_in_this_method": false}, "notes_on_the_results": {"notes": ["Part of Y 4d lies far down, among the s bands, which pull its lower mark down to −11.5 eV, and can pull its centre too, which comes out at −3.97 eV, so neither is given as a value.", "Part of Np 6d lies far down, among the s bands, which pull its lower mark down to −13.1 eV, and can pull its centre too, which comes out at −4.55 eV, so neither is given as a value.", "Energies are from the valence-band top, and states are counted down to −12 eV, or −17 for Y 4d, Np 6d and Se 4p. A shell may have gaps between its marks, so its centre is a mean and needn't be a level. Weight in a distant band can pull a mark far out, and the centre too."]}, "run_times": {"this_property": ["Our DFT code, r²SCAN+rVV10 single point with density of states (16 atoms, 84 k-points, 455-point k-mesh for the density of states, spin-polarised): 4.7 min on 16 vCPUs (Intel Xeon)."]}}